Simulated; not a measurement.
{"formula": "Sc4Co2RuGa", "space_group": "R-3m", "property": "plasma frequency and Fermi velocity", "method": {"name": "r²SCAN", "program": "The DFT code and BoltzTraP2 26.3.1", "known_error": "In our tests on 28 metals, its plasma frequencies missed the measured ones by 13% in the median and were mostly too high, most of all in the magnets Fe and FeSn, at 1.7 and 2.6 times the measured."}, "notes": ["BoltzTraP2 interpolated the bands from 1690 irreducible k-points. The sums over the Fermi surface are at 300 K, without spin–orbit coupling, averaged over magnetic domains. The plasma frequency is Drude's, unscreened. All electrons are taken to have one mean free path λ, which isn't calculated. Correlations that make electrons heavier are left out.", "These are the figures of the magnetic order that is given, and can change much with that order.", "The remaining notes are on the crystal's structure and ground state.", "r²SCAN puts the magnetic metals Cr, Fe and Co too low in energy beside many of their compounds, so one that has been made can seem unstable, most of all where that element is among its competing phases.", "r²SCAN can give a metal moments that are too large, or that the real one lacks, and can choose the wrong order."], "caution": "The crystal's structure or ground state is in some doubt; see the notes after the results.", "values": {"plasma_frequency_eV": 1.98, "rms_fermi_velocity_1e5_m_per_s": 2.59, "resistivity_times_mean_free_path_1e-16_ohm_m2": 35.1, "lowest_plasma_frequency_eV": 1.65, "highest_plasma_frequency_eV": 2.12, "resistivity_times_mean_free_path_along_best_axis_1e-16_ohm_m2": 30.9, "resistivity_times_mean_free_path_along_worst_axis_1e-16_ohm_m2": 48.1}, "structure": {"cell": {"a": 4.555, "c": 22.362}, "sites": [["Sc", "6c", 0, 0, 0.1201], ["Sc", "6c", 0, 0, 0.3712], ["Co", "6c", 0, 0, 0.2487], ["Ru", "3a", 0, 0, 0], ["Ga", "3b", 0, 0, 0.5]], "relaxed_in": "r²SCAN", "starting_structure": "a calculated one from the Alexandria database"}, "ground_state": {"method": "r²SCAN", "program": "dft", "energy_above_hull_meV_per_atom": 14, "magnetic_order": "antiferromagnetic"}, "notes_on_the_results": {"notes": ["The plasma frequency is 2.12 eV in the ab plane and 1.65 along c, with a root mean square of 1.98. On their own k-mesh, these sums have 0.37 states per eV and atom at the Fermi level.", "The resistivity times λ is 30.9 × 10⁻¹⁶ Ω m² in the ab plane and 48.1 along c, with a harmonic mean of 35.1.", "The remaining notes are on the crystal's structure and ground state.", "In its magnetic order, a distortion shifts atoms by up to 0.02 Å, which is averaged out in the structure that is given."]}, "run_times": {"this_property": ["r²SCAN single point with band energies, 11 runs (16 atoms, 384 k-points, spin-polarised): from 83 s (bands at 265 k-points) to 3.6 min (bands at 320 k-points) on 16 vCPUs (Intel Xeon), summing to 24 min.", "BoltzTraP2, band interpolation and Boltzmann transport, 4 runs (16 atoms, 12 bands): from 3 s (80 irreducible k-points) to 18 s (1,690 irreducible k-points) on 4 vCPUs (Intel Xeon), summing to 29 s.", "Together these used 6.5 vCPU-hours."]}}